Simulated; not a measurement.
{"formula": "Ag2HgGeSe2S2", "space_group": "Fmm2", "property": "surface energy and band edges", "of": {"face": "(1 0 1)", "terminations": ["S, with Ag2HgGe at 2.31 Å beneath it as cut", "2 Se, with S at 0.09 Å beneath it as cut"]}, "method": {"name": "r²SCAN+rVV10 on a slab", "program": "dft"}, "notes": ["The cut breaks 3.4 Ag–S (2.50 Å), 3.4 Ag–Se (2.64 Å) and 3.4 Hg–S (2.63 Å) bonds per nm², for the two new faces together.", "The slab's two sides differ, so its energy and stress are their means, and any pair of numbers is in the order of the terminations.", "The slab is bare and stoichiometric. A learned potential (PET-OMat) chose its cut and starting positions, from which r²SCAN+rVV10 relaxed it, with its middle held.", "The values leave out spin–orbit coupling.", "The remaining notes are on the crystal's structure and ground state.", "r²SCAN+rVV10 puts Cu's and Ag's filled d levels too high, so such a compound's gap is typically 0.6 to 1.1 eV too narrow, and can close."], "caution": "Some of these results are doubtful; see the notes after them.", "structure": {"cell": {"a": 8.003, "b": 8.258, "c": 11.81}, "sites": [["Ag", "8b", 0.25, 0.25, 0], ["Hg", "4a", 0, 0, 0.2383], ["Ge", "4a", 0, 0, 0.7311], ["Se", "8c", 0, 0.2259, 0.855], ["S", "8d", 0.2241, 0, 0.6176]], "relaxed_in": "r²SCAN+rVV10", "starting_structure": "a calculated one from the Open Quantum Materials Database", "slab": {"atoms": 48, "thickness_A": 19.9, "surface_cell": {"a": 7.13, "b": 8.26, "gamma": 90.0}}}, "values": {"mean_surface_energy_J_per_m2": null, "ionisation_energy_eV": null, "electron_affinity_eV": null}, "ground_state": {"method": "r²SCAN+rVV10", "program": "dft", "energy_above_hull_meV_per_atom": 28, "magnetic_order": "none"}, "notes_on_the_results": {"notes": ["More than 3.5 Å below the face, neighbouring atoms move 0.5 Å against each other as the slab relaxes, so it may no longer be a piece of this crystal. So its figures are unreliable, and none is given as a value."], "on_the_method": {"known_error": "None applies, since it gives no value."}}, "run_times": {"this_property": ["The learned potential PET-OMat, first guess at the structure, which DFT may not use (8 atoms): 9 s on 4 vCPUs (AMD EPYC).", "The learned potential PET-OMat, screening and relaxations of candidate slabs, 4 runs (at most 128 atoms): from 59 s (1 face) to 5.9 min (13 faces) on 16 vCPUs (AMD EPYC), summing to 10 min.", "r²SCAN+rVV10 single point, 24 runs: from 16 s (48 atoms, 4 k-points, cell with vacuum) to 6.8 min (96 atoms, 28 k-points, cell with vacuum) on 16 vCPUs, summing to 42 min.", "r²SCAN+rVV10 single point, 3 runs: from 16 s (8 atoms, 150 k-points) to 51 s (16 atoms, 88 k-points) on 4 vCPUs (AMD EPYC), summing to 1.7 min.", "r²SCAN+rVV10 relaxation in a fixed cell, 5 runs (cell with vacuum): from 56 s (32 atoms, 12 k-points, 7 steps) to 3.2 min (80 atoms, 6 k-points, 7 steps) on 16 vCPUs (AMD EPYC), summing to 10 min.", "r²SCAN+rVV10 single point with band energies, 2 runs (cell with vacuum): 2.0 min (48 atoms, 16 k-points, bands at 16 k-points) and 4.0 min (80 atoms, 12 k-points, bands at 14 k-points) on 16 vCPUs (AMD EPYC).", "r²SCAN+rVV10 single point with band energies, 2 runs (8 atoms, bands at 1 k-point): 12 s (5×5×5 k-mesh) and 14 s (75 k-points) on 4 vCPUs (AMD EPYC).", "HSE06 single point with band energies, 2 runs (8 atoms, 75 k-points): 28 s (bands at 1 k-point) and 46 s (bands at 4 k-points) on 16 vCPUs (AMD EPYC).", "HSE06 single point (8 atoms, 75 k-points): 56 s on 16 vCPUs (Intel Xeon).", "HSE06 single point (48 atoms, 4 k-points, cell with vacuum): 23 min on 32 vCPUs (AMD EPYC).", "Together these used 31 vCPU-hours.", "These runs were for 6 cuts of its faces together."]}}